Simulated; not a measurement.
{"formula": "Fe2HfF8", "space_group": "I-42m", "property": "effective masses", "method": {"name": "r²SCAN+U without spin–orbit coupling or phonons, as the bare bands' conductivity masses, averaged over each edge's carriers at 300 K", "program": "The DFT code and BoltzTraP2 26.3.1"}, "notes": ["A carrier's mass is the harmonic mean over directions.", "The distance to the next band is the least at one k-point, among the states within 0.1 eV of the edge.", "The moments are held in their order, which a real crystal may have lost at 300 K. Another order, even of nearly the same energy, can halve or double a heavy mass.", "Values are capped at 50 mₑ. A heavier mass is only rough, and the interpolation's noise can make it far too light.", "These masses can depend strongly on the U, and with the same U two codes differed by a quarter in one of our tests. Real carriers in such a crystal may hop as small polarons, which are left out.", "The remaining notes are on the crystal's structure and ground state.", "In our tests on five chlorides and bromides, the gap in r²SCAN with a U was up to 1.5 eV too narrow. We have tested no fluoride, whose gap may be several eV too narrow.", "r²SCAN+U can choose the wrong magnetic order, or give one to a crystal that really has none."], "caution": "Some of these results are doubtful; see the notes after them.", "values": {"electron_mass_mₑ": 5.0, "electron_masses_by_direction_mₑ": {"in the ab plane": 4.0, "along c": 11}, "electron_density_of_states_mass_mₑ": 4.1, "effective_density_of_conduction_states_at_300_K_per_cm3": 2.1e+20, "conduction_bottom_at": "Γ", "distance_to_the_next_conduction_band_of_its_spin_eV": 0.07, "hole_mass_mₑ": "over 50", "hole_masses_by_direction_mₑ": {"in the ab plane": "over 50", "along c": "over 50"}, "hole_density_of_states_mass_mₑ": 25, "effective_density_of_valence_states_at_300_K_per_cm3": 3.1e+21, "valence_top_at": "Γ", "distance_to_the_next_valence_band_of_its_spin_eV": 2.02}, "structure": {"cell": {"a": 4.954, "c": 10.591}, "sites": [["Fe", "4e", 0, 0, 0.3236], ["Hf", "2a", 0, 0, 0], ["F", "8i", 0.186, 0.186, 0.1694], ["F", "8i", 0.2294, 0.2294, 0.4363]], "relaxed_in": "r²SCAN+U (U = 2.5 eV on Fe)", "starting_structure": "a calculated one from the Open Quantum Materials Database"}, "ground_state": {"method": "r²SCAN+U", "program": "dft", "energy_above_hull_meV_per_atom": 9, "magnetic_order": "antiferromagnetic"}, "notes_on_the_results": {"notes": ["Holes, whose edge lies at Γ: 65 mₑ in the ab plane and 220 along c, with a harmonic mean of 85. Their density-of-states mass, with all bands and valleys, is 25.0 mₑ. At the edge's own wavevector, the next band of its spin lies 2.16 eV lower. Among the states within 0.1 eV of the edge, that vertical distance falls to about 2.02 eV.", "The remaining notes are on the crystal's structure and ground state.", "The crystal's relaxation began in space group I-4 with 11 atoms in the primitive cell, and ended within 0.03 Å of the higher symmetry of space group I-42m."], "on_the_method": {"known_error": "We have no test on magnets or on bands as narrow as its electrons' and holes', whose masses depend strongly on the functional and the U, and whose real carriers often hop as small polarons."}}, "run_times": {"this_property": ["r²SCAN+U single point with band energies, 4 runs (11 atoms, 288 k-points, spin-polarised): from 16 s (bands at 79 k-points) to 35 s (bands at 320 k-points) on 16 vCPUs (AMD EPYC), summing to 1.7 min.", "r²SCAN+U single point with band energies (11 atoms, 288 k-points, bands at 4 k-points, spin-polarised): 23 s on 4 vCPUs (AMD EPYC).", "BoltzTraP2, band interpolation and Boltzmann transport (11 atoms, 6 bands, 180 irreducible k-points): 8 s on 4 vCPUs (Intel Xeon).", "Together these used 30 vCPU-minutes."]}}